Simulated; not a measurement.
{"formula": "Ni2Mn3Fe(PO4)6", "space_group": "P1", "property": "band gap", "method": {"name": "HSE06, without phonons or spin–orbit coupling", "program": "dft", "known_error": "In our tests on 44 magnetic insulators of 3d metals, HSE06 missed the measured gap, mostly an edge of absorption, by 0.7 eV on average, and was usually too wide."}, "notes": ["The least direct gap is taken within one spin.", "HSE06's band edges were sought on its k-mesh, at points where the ground state's bands lie at or near their edges, and where its own levels pointed to a narrower gap. So a place that symmetry doesn't fix is usually taken from those bands, and is only rough.", "Coordinates of k are in the reciprocal axes of the conventional cell.", "The remaining notes are on the crystal's structure and ground state.", "r²SCAN+U can choose the wrong magnetic order, or give one to a crystal that really has none.", "With a U, an order of the d orbitals can distort a crystal far more than it really does."], "caution": "The crystal's structure or ground state is in some doubt; see the notes after the results.", "values": {"band_gap_eV": 2.07, "gap_type": "indirect", "valence_top_at": "zone-boundary point k = (0.5, 0.5, 0.5)", "conduction_bottom_at": "zone-boundary point k = (0, 0.5, 0.5)", "least_direct_gap_eV": 2.12, "least_direct_gap_at": "near k = (−0.01, 0.31, 0.3)", "sizes_of_the_largest_moments_within_atomic_spheres_μB": {"Fe": 4.04, "Mn": 3.29, "Ni": 1.76}}, "structure": {"cell": {"a": 8.269, "b": 8.319, "c": 8.399, "alpha": 60.49, "beta": 61.16, "gamma": 61.3}, "sites": [["Ni", "1a", 0, 0, 0], ["Ni", "1a", 0.4984, 0.4989, 0.503], ["Mn", "1a", 0.1348, 0.1431, 0.1468], ["Mn", "1a", 0.6397, 0.643, 0.6435], ["Mn", "1a", 0.8559, 0.8581, 0.8618], ["Fe", "1a", 0.3561, 0.3556, 0.3601], ["P", "1a", 0.0389, 0.7522, 0.4666], ["P", "1a", 0.2482, 0.5439, 0.9581], ["P", "1a", 0.4592, 0.0366, 0.7506], ["P", "1a", 0.5429, 0.9537, 0.251], ["P", "1a", 0.748, 0.4614, 0.0411], ["P", "1a", 0.9473, 0.2515, 0.5517], ["O", "1a", 0.0467, 0.9184, 0.2667], ["O", "1a", 0.0833, 0.7454, 0.9382], ["O", "1a", 0.1104, 0.3106, 0.5176], ["O", "1a", 0.1917, 0.3785, 0.9924], ["O", "1a", 0.2387, 0.5938, 0.4517], ["O", "1a", 0.2603, 0.0422, 0.9061], ["O", "1a", 0.3072, 0.5132, 0.1169], ["O", "1a", 0.3804, 0.9842, 0.1944], ["O", "1a", 0.4094, 0.5669, 0.7561], ["O", "1a", 0.4519, 0.2381, 0.5911], ["O", "1a", 0.5093, 0.8834, 0.6693], ["O", "1a", 0.513, 0.1152, 0.3061], ["O", "1a", 0.5632, 0.7511, 0.4172], ["O", "1a", 0.5899, 0.4503, 0.2394], ["O", "1a", 0.6157, 0.989, 0.8294], ["O", "1a", 0.6735, 0.5089, 0.8834], ["O", "1a", 0.7449, 0.4149, 0.5764], ["O", "1a", 0.7457, 0.932, 0.0882], ["O", "1a", 0.8269, 0.6164, 0.9966], ["O", "1a", 0.8814, 0.6787, 0.5053], ["O", "1a", 0.9091, 0.2615, 0.0497], ["O", "1a", 0.9307, 0.0851, 0.7539], ["O", "1a", 0.9705, 0.1964, 0.3958], ["O", "1a", 0.9942, 0.8223, 0.6248]], "relaxed_in": "r²SCAN+U (U = 2.4 eV on Ni, 1.7 eV on Mn and 2.5 eV on Fe)", "starting_structure": "a calculated one from the Materials Project"}, "ground_state": {"method": "r²SCAN+U", "program": "dft", "energy_above_hull_meV_per_atom": 31, "band_gap_eV": 0.75, "magnetic_order": "ferrimagnetic", "kind_of_order_is_decided_in_this_method": false}, "notes_on_the_results": {"notes": ["Both edges belong to the minority spin.", "The remaining notes are on the crystal's structure and ground state.", "The crystal's relaxation began in space group R3 with 36 atoms in the primitive cell, and didn't keep that symmetry.", "The magnetic order is undecided, since the lowest states are too close to rank with confidence."]}, "run_times": {"this_property": ["HSE06 single point with band energies (36 atoms, 3×3×3 k-mesh, bands at 10 k-points, spin-polarised): 4.9 min on 16 vCPUs (AMD EPYC)."]}}